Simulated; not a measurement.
{"step": "Ru(CH3CH(CH2)CH3)F4* → Ru(CH3C(CH2)CH3)F4* + H*", "abbreviations": {"CH3CH(CH2)CH3": "isobutyl, C4H9"}, "face": "RuAl(100)", "about": "Part of a network of reactions for the thermal atomic layer deposition of RuAl on itself. The slab was cut from the crystal at rev-vdW-DF2's lattice (a = 2.993 Å), and is 8.8 Å thick, with its lowest 57% of atoms held and Al outermost. In rev-vdW-DF2 it had the lowest surface energy of 8 endings of 5 low-index faces that aren't polar, each in its smallest cell, at chemical potentials midway between those of the film's equilibria with its two neighbouring solids. In rev-vdW-DF2's tests of this slab with Cl, CO and an adatom, a finer k-mesh than the energies' moved an energy of adsorption by up to 0.02 eV (0.9%), a wider cell (where the site was the same) by 0.02 eV (0.9%), and more held layers by 0.02 eV (1.2%), where the percentages are of those energies' mean size.", "method": "Plane-wave PAW DFT in our DFT code. rev-vdW-DF2 made the structures and vibrations, from starts that learned potentials proposed, and r²SCAN+rVV10, optB88-vdW and RPBE are single points on those structures. optB88-vdW is close kin to rev-vdW-DF2, so their agreement shows little, and RPBE has no dispersion, so it binds large fragments too weakly. A star marks what is adsorbed. Each fragment is alone in its cell on a clean face, where a film that grows is crowded and rough. Energies are electronic, with no zero-point energy unless they say so. The slab is Al48Ru36, with its lowest 48 atoms held, in a cell of 1.07 nm² by 27.5 Å, with a dipole correction. Its k-mesh is 2×2 shifted for structures and 3×3 for energies, which are extrapolated from a Gaussian smearing of 0.2 eV. Each energy had a search for lower electronic states. rev-vdW-DF2's also tested for a magnet, and the other methods have spin only where it found one. Wavenumbers are with the slab held still, so by the reduced mass the stretch of a bond to one of its atoms is too low, by up to about half where that atom is much the lighter. Reactants and products are each at their lowest found, and apart, from runs that aren't among those timed here. Atoms count as bonded within 1.22 times the sum of their covalent radii plus 0.1 Å, and hollows of different stacking aren't told apart.", "search": "The learned potential PET-MAD began 18 scans and 40 guesses with the bonds half made, and refined the lowest, which it also tried at 24 other places. Another learned potential climbed from 32 copies of the lowest tops. DFT tried 3 of the lowest paths, and a lower one may exist. Moves between sites and conformers are taken to be faster than the step. One calculator jumped between all these structures, which is the likely cause of any warning on its trajectory's energy.", "known_errors": ["Against 15 barriers of small molecules on Ru, Rh, Ir and NiAl, derived from measurements (three are those of functionals that match molecular beams, one of them RPBE), the mean absolute error was 0.41 eV (46% of the mean size) in rev-vdW-DF2, 0.50 (55%) in r²SCAN+rVV10, 0.35 (39%) in optB88-vdW and 0.16 (18%) in RPBE. On average rev-vdW-DF2 put the 7 from the gas 0.56 eV (77%) too low, the 5 splittings on the surface 0.29 eV (31%) too low and the 3 recombinations 0.28 eV (22%) too high. In rev-vdW-DF2, 29 differences between them of over 0.2 eV (0.87 on average) were 58% off, and 86% had the right sign. So rev-vdW-DF2 missed our pass mark (0.2 eV and 25%, with differences under 50% off and 85% right in sign). RPBE met it. Trends between faces are barely tested. No measured case had a halogen, a precursor or a large ligand, or was on Mo or a silicide.", "In all 26 whole reactions that were checked against tabulated enthalpies (of metal halides, carbonyls and RuO₄), all four methods put the way from the gaseous precursor to the film too far uphill, by a mean 1.6 to 1.9 eV a molecule (47% to 57% of the mean size). Their spread doesn't show this error, and how it's shared among the steps is unknown.", "A random 162 steps were searched again on PET-MAD alone, about three times as hard and from another seed. In rev-vdW-DF2 its top was over 0.1 eV lower (about 14% of a typical barrier) in 24, and that much higher in 11. Only 10 of the lower ones were converged saddles that lead to the products, and those were at most 0.5 eV lower.", "As a test of the program alone, VASP made r²SCAN+rVV10 single points on the same structures for 1099 steps of smaller fragments without spin. Its barriers differed from our DFT code's by a mean 0.004 eV (0.6% of their mean size), and by at most 0.03."], "outcome": "The top is a saddle that was converged on DFT's forces, with a negative curvature along its mode. DFT relaxations from its two sides gave the structures before and after it. Those could stop at 0.05 eV/Å, so either may be a shelf and no true minimum.", "top_above_the_reactants_eV": {"rev-vdW-DF2": 1.99, "r²SCAN+rVV10": 2.16, "optB88-vdW": 1.96, "RPBE": 2.41, "range": "0.45 eV, 21% of their mean size (0.20 eV without RPBE)"}, "reaction_energy_eV": {"rev-vdW-DF2": -0.27, "r²SCAN+rVV10": -0.24, "optB88-vdW": -0.34, "RPBE": -0.05, "range": "0.29 eV, 129% of their mean size (0.10 eV without RPBE)", "signs": "agree"}, "rates": {"about": "By transition-state theory, at kT/h over the highest in free energy of the top and the two sides, with no tunnelling, diffusion or count of equivalent paths. Where two fragments meet, a constant is per site, and is to be multiplied by both coverages. The adsorbate's atoms vibrate harmonically on a rigid slab, with imaginary modes and those under 50 cm⁻¹ raised to that, which understates the entropy of what is loosely bound.", "°C": [200, 300, 400], "forward": {"rev-vdW-DF2_zero_point_change_to_the_top_eV": -0.21, "rev-vdW-DF2_prefactor_over_the_top_at_300_°C_per_s": "3.7e+12", "log10_rate_constant_per_s": {"rev-vdW-DF2": [-6.5, -3.1, -0.7], "r²SCAN+rVV10": [-8.3, -4.6, -2.0], "optB88-vdW": [-6.2, -2.8, -0.5], "RPBE": [-11.0, -6.8, -3.8], "range": [4.8, 4.0, 3.3], "range_without_RPBE": [2.1, 1.8, 1.5]}}, "backward": {"rev-vdW-DF2_zero_point_change_to_the_top_eV": -0.09, "rev-vdW-DF2_prefactor_over_the_top_at_300_°C_per_s": "6.8e+12", "log10_rate_constant_per_s": {"rev-vdW-DF2": [-10.4, -6.3, -3.4], "r²SCAN+rVV10": [-11.9, -7.5, -4.5], "optB88-vdW": [-10.7, -6.6, -3.7], "RPBE": [-12.4, -8.0, -4.8], "range": [2.0, 1.7, 1.4], "range_without_RPBE": [1.5, 1.2, 1.1]}}}, "in_rev-vdW-DF2": {"apart": {"Ru(CH3CH(CH2)CH3)F4*": "Ru to 4 Al; F to 1 Al (×4)", "Ru(CH3C(CH2)CH3)F4*": "Ru to 4 Al; F to 1 Al (×4)", "H*": "H to 1 Al"}, "along_the_path": {"before": {"eV_against_the_top_on_the_structures_mesh": -1.88, "parting_C5–H6_Å": 1.11, "bonded": "Ru to 4 Al; F to 1 Al (×4)"}, "top": {"eV_against_the_top_on_the_structures_mesh": 0.0, "parting_C5–H6_Å": 1.71, "bonded": "Ru to 4 Al and 1 Ru; H to 1 Al; F to 1 Al (×4)"}, "after": {"eV_against_the_top_on_the_structures_mesh": -2.11, "parting_C5–H6_Å": 4.77, "bonded": "Ru to 4 Al; H to 1 Al; F to 1 Al (×4)"}}, "at_the_top": {"bonds_to_the_slab_Å": {"Ru1–Al(s)": [2.62, 2.75, 2.88, 3.0], "Ru1–Ru(s)": [3.1], "H6–Al(s)": [1.82], "F15–Al(s)": [1.8], "F16–Al(s)": [1.81], "F17–Al(s)": [1.77], "F18–Al(s)": [1.78]}, "own_bonds_Å": {"Ru1–C2": 2.35, "C2–C5": 1.43, "C5–C7": 1.51, "C5–C11": 1.51, "Ru1–F15": 2.11, "Ru1–F16": 2.13, "Ru1–F17": 2.14, "Ru1–F18": 2.12}, "bader_charge_e": -3.14, "bader_charges_e": {"Ru1": 0.62, "C2": -0.12, "C5": 0.02, "C7": 0.04, "C11": 0.03, "F15": -0.82, "F16": -0.83, "F17": -0.83, "F18": -0.82}, "work_function_eV": {"clean": 3.36, "with_it": 4.01}, "d_band_centre_of_the_bonded_atoms_when_clean_eV": -1.24, "largest_move_of_a_slab_atom_Å": 0.26, "wavenumbers_cm-1": "945i 52 64 72 87 116 139 147 159 165 191 192 221 236 240 312 334 341 350 358 372 412 414 422 467 482 560 723 782 829 841 911 930 961 1001 1006 1109 1249 1302 1339 1352 1415 1421 1429 1442 1451 2913 2916 2971 2980 2984 3004 3020 3076", "structure_Å": "Ru1 0.00 0.00 1.91; C2 1.13 -1.04 3.69; H3 1.51 -0.06 4.02; H4 0.19 -1.36 4.15; C5 2.10 -2.06 3.48; H6 2.31 -2.61 1.87; C7 1.75 -3.45 3.95; H8 2.46 -4.20 3.57; H9 1.77 -3.49 5.05; H10 0.74 -3.74 3.62; C11 3.56 -1.67 3.61; H12 4.23 -2.45 3.21; H13 3.76 -0.72 3.09; H14 3.81 -1.52 4.67; F15 -2.09 -0.25 1.95; F16 -0.32 2.10 1.95; F17 2.03 0.67 1.86; F18 -0.17 -2.11 1.77; Ru(s) -0.19 0.29 -1.18; Al(s) -2.28 -0.15 0.16; Al(s) 0.21 -1.84 0.06; Al(s) -0.58 2.39 0.19; Al(s) 1.94 0.70 0.09; Al(s) 2.66 -3.33 0.23"}}, "run_times": ["a search for a fragment's poses with the learned potential PET-MAD (102 atoms): 1,157 s on 16 vCPUs (Intel Xeon).", "a search for a step's saddles with the learned potential PET-MAD (102 atoms): 1,139 s on 16 vCPUs (Intel Xeon).", "rev-vdW-DF2 search for a saddle and its ends in our DFT code, with the learned potential PET-MAD choosing the steps, 2 runs (102 atoms): 299 to 1,808 s each on 16 vCPUs (AMD EPYC, Intel Xeon).", "rev-vdW-DF2 relaxation of a slab in our DFT code (84 atoms): 28 s on 16 vCPUs (AMD EPYC).", "rev-vdW-DF2 single point on a slab in our DFT code, with a search for lower electronic states, 3 runs (84 to 102 atoms): 16 to 307 s each on 16 vCPUs (AMD EPYC).", "r²SCAN+rVV10 single point on a slab in our DFT code, with a search for lower electronic states, 2 runs (84 to 102 atoms): 105 to 318 s each on 16 vCPUs (AMD EPYC, Intel Xeon).", "optB88-vdW single point on a slab in our DFT code, with a search for lower electronic states, 2 runs (84 to 102 atoms): 30 to 115 s each on 16 vCPUs (AMD EPYC, Intel Xeon).", "RPBE single point on a slab in our DFT code, with a search for lower electronic states, 2 runs (84 to 102 atoms): 25 to 31 s each on 16 vCPUs (AMD EPYC).", "searches for saddles and their ends with a learned potential, and not DFT (102 atoms): 53 s on one shared H100.", "rev-vdW-DF2 force constants of an adsorbate by finite differences in our DFT code, 3 runs (102 atoms): 405 to 567 s each on 16 vCPUs (AMD EPYC)."]}